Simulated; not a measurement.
{"formula": "Y4Fe2InGe4", "space_group": "C2/m", "property": "magnetic moments under pressure", "method": {"name": "r²SCAN, from cells of slightly less and more volume with the shape and atoms relaxed, at 0 K", "program": "dft", "known_error": "In our tests of r²SCAN on three strongly magnetic metals, the net moment's fall with pressure was within 12% of the measured one in two of them, but three times too small in YFe₂, and in 29 crystals whose d ln m/d ln V was 1 or more, another meta-GGA found no magnetic order in half, and typically differed by a factor of two in the rest."}, "notes": ["The remaining notes are on the crystal's structure and ground state.", "r²SCAN puts the magnetic metals Cr, Fe and Co too low in energy beside many of their compounds, so one that has been made can seem unstable, most of all where that element is among its competing phases.", "r²SCAN can give a metal moments that are too large, or that the real one lacks, and can choose the wrong order."], "values": {"log_moment_slope_with_log_volume": 0.61, "hydrostatic_bulk_modulus_GPa": 85.5}, "structure": {"cell": {"a": 15.742, "b": 4.14, "c": 7.169, "beta": 105.93}, "sites": [["Y", "4i", 0.3462, 0, 0.0787], ["Y", "4i", 0.4195, 0, 0.6372], ["Fe", "4i", 0.2265, 0, 0.598], ["In", "2a", 0, 0, 0], ["Ge", "4i", 0.0684, 0, 0.6477], ["Ge", "4i", 0.1943, 0, 0.2355]], "relaxed_in": "r²SCAN", "starting_structure": "a calculated one, made by putting other elements into a structure from the Materials Project or the Crystallography Open Database and relaxing it with the learned potential PET-OMat"}, "ground_state": {"method": "r²SCAN", "program": "dft", "energy_above_hull_meV_per_atom": 11, "magnetic_order": "ferromagnetic"}, "notes_on_the_results": {"notes": ["With 2% less and more volume (steps of 0.02 in ln V), and the shape and atoms relaxed, in the same magnetic order, the pressure changes by +1.79 and −1.63 GPa, which is a bulk modulus of 85.5 GPa. Each 1% of volume changes a by 0.39%, b by 0.24% and c by 0.37%, and the angles too.", "The integral of the spin density's size, which is 0.63 μB per atom, changes by −1.25% when squeezed and by +1.19% when stretched, so d ln m/d ln V is 0.61. The net moment changes by −0.051 and +0.056 μB per formula unit."]}, "run_times": {"this_property": ["r²SCAN relaxation in a fixed cell, 7 runs (11 atoms, 432 k-points, spin-polarised): from 49 s to 2.9 min (both of those: 4 steps) on 16 vCPUs, summing to 12 min."]}}